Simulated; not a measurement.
{"formula": "CrNiRh2", "space_group": "Pmmm", "property": "optical response and colour of a metal", "method": {"name": "r²SCAN", "program": "dft", "known_error": "In our tests on 21 metals, its reflectance near 633 nm missed the measured one by 4 percentage points in the median, but by 19 to 28 in copper, TiN and AuAl₂, and in an earlier test by 38 in VN."}, "notes": ["The spectrum is that of independent particles, without local fields or spin–orbit coupling. The free electrons' damping isn't calculated, but taken as 0.1 eV. The transitions between bands are smeared by 0.1 eV, and their lifetimes, which would smooth peaks and dips, are left out.", "A reflectance is a flat surface's at normal incidence, and the colour is that of its mirror reflection in daylight. They and ε are means over polarisations. The film is free-standing and has that mean ε, and the sunlight is AM1.5G. The sphere is far smaller than the wavelength, and a value for a range is a mean over photon energy. The dip is the lowest clear local minimum from 390 to 750 nm, and its place is only rough.", "These are the figures of the magnetic order that is given, and can change much with that order. The plasma energy and colour can be far off if the moments are false.", "The lowest plasmon is taken as the first energy at which ε₁ rises through zero with an ε₂ under 2, or under 5 if that zero is sharp. The strongest peak of energy loss can lie far higher. Over 8 eV ε₁ often grazes zero, so the plasmon can be many eV wide, and another zero could have counted. Its energy hasn't been tested against measurement.", "The remaining notes are on the crystal's structure and ground state.", "r²SCAN puts the magnetic metals Cr, Fe and Co too low in energy beside many of their compounds, so one that has been made can seem unstable, most of all where that element is among its competing phases.", "r²SCAN can give a metal moments that are too large, or that the real one lacks, and can choose the wrong order."], "structure": {"cell": {"a": 2.673, "b": 3.599, "c": 5.32}, "sites": [["Cr", "1a", 0, 0, 0], ["Ni", "1c", 0, 0, 0.5], ["Rh", "2t", 0.5, 0.5, 0.2525]], "relaxed_in": "r²SCAN", "starting_structure": "a calculated one from the Alexandria database"}, "values": {"unscreened_plasma_energy_of_free_electrons_eV": 5.1, "least_unscreened_plasma_energy_over_polarisations_eV": 4.46, "polarisation_of_plasmon_and_onset": "along c", "lowest_plasmon_eV": 9.16, "interband_onset_eV": null, "reflectance_percent": {"450 nm": 64, "550 nm": 68, "633 nm": 70, "650 nm": 71}, "permittivity_at_633_nm": {"ε1": -15, "ε2": 28}, "dip_in_reflectance": {"wavelength_nm": 430, "reflectance_percent": 63}, "interband_ε2": {"0.5 eV": 153, "0.75 eV": 94, "1 eV": 70, "1.25 eV": 46, "1.5 eV": 38, "2 eV": 27, "3 eV": 21, "5 eV": 6.0}, "plasmonic_quality_−ε1/ε2_at_633_nm": 0.52, "colour_CIELAB": {"L*": 86, "a*": 1, "b*": 3, "C*": 3}, "sunlight_absorbed_by_an_opaque_piece_percent": 27, "daylight_through_a_10_nm_film_percent": 15, "width_of_hyperbolic_range_eV": 0.0, "absorption_of_a_small_sphere_in_water_um2_per_um3": {"400 to 700 nm": 10, "700 to 1350 nm": 2.7}, "mean_interband_ε2_from_800_to_2500_nm": 74}, "ground_state": {"method": "r²SCAN", "program": "dft", "energy_above_hull_meV_per_atom": 63, "magnetic_order": "antiferromagnetic"}, "notes_on_the_results": {"notes": ["The free electrons' plasma energy is 5.10 eV (4.8 along a, 4.5 along b and 5.9 along c). The plasmon is given for light polarised along c, where the crystal conducts best. With the transitions between bands, the lowest plasmon lies at 9.16 eV, where that polarisation's ε₁ rises through zero and ε₂, with the free electrons' part, is 1.7.", "For light polarised along c, the ε₂ of the transitions between bands is already over 1 at 0.3 eV, the lowest energy that is looked at, so no onset is given. A clear window, in which it stays under 1 just above the plasmon, is looked for only where the plasmon lies under 5 eV.", "At 633 nm, depending on the polarisation, it reflects 73% along a, 68% along b and 70% along c, a contrast of 5 points.", "The absorption of a small sphere of it in water has no strong, clear peak between 0.5 and 5 eV, but rises to 86 μm² per μm³ by 5 eV. The sphere's plasmon needs ε₁ near −3.5 and a small ε₂."]}, "run_times": {"this_property": ["r²SCAN single point with independent-particle optics (8 atoms, 2,016 k-points, 1,008-point k-mesh for the optics, 142 bands, k·p interpolation between the k-points, spin-polarised): 65 s on 16 vCPUs (AMD EPYC)."]}}